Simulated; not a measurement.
{"formula": "Cd4BeSe5", "space_group": "I-4", "property": "point defect", "of": {"defect": "Nd on Cd's site"}, "method": {"name": "r²SCAN+rVV10 supercell at one k-point, searched from several starting structures in PBEsol, corrected for its size, and set against HSE06's band edges, with the 4f electrons of Nd held in the core, as many as Nd³⁺ has", "program": "VASP 6.6.1, with our DFT code for the band edges and the permittivity, and pydefect 0.10.1 for the correction", "known_error": "This sort of defect wasn't checked systematically, but donors' levels deeper than 0.1 eV were 0.4 eV from measured ones on average, and anion vacancies' 0.6 eV; any level at which the 4f shell of Nd gains or loses an electron is missing, and so is any charge that needs one; formation energies were 0.5 eV off for Schottky and Frenkel pairs, nearly all in halides, and a like calculation of neutral oxygen vacancies was 0.8 eV off."}, "notes": ["Charges from +1 to −1 were calculated, in a supercell of 50 atoms whose images lie 11.0 Å apart. There, at one mean-value k-point, away from Γ, VASP relaxed ten defect structures with PBEsol, and then, with r²SCAN+rVV10, the best at each charge that the defect held. A relaxation stops, often at its first step in the second functional, once it is predicted to gain under 4 meV more in the first or 8 meV in the second, and that gain is counted. One that runs out of steps may have up to 50 meV left. The size correction (after Kumagai and Oba) uses a static permittivity of 9.7 to 9.8 by axis.", "Only the nearest neighbours are listed, so longer bonds may be left out.", "The remaining notes are on the crystal's structure and ground state.", "The gap in r²SCAN+rVV10 is typically 20 to 30% too narrow, by our tests."], "caution": "Some of these results are doubtful; see the notes after them.", "values": {"stable_charges": null, "transition_levels": null, "formation_energy_with_fermi_level_at_valence_band_top_eV": null, "formation_energy_with_fermi_level_in_mid_gap_eV": null}, "structure": {"cell": {"a": 9.291, "c": 5.929}, "sites": [["Cd", "8g", 0.1036, 0.2903, 0.4995], ["Be", "2a", 0, 0, 0], ["Se", "2c", 0, 0.5, 0.25], ["Se", "8g", 0.085, 0.8198, 0.7844]], "relaxed_in": "r²SCAN+rVV10", "starting_structure": "a calculated one, made by putting other elements into a structure from the Materials Project or the Crystallography Open Database and relaxing it with the learned potential PET-OMat"}, "ground_state": {"method": "r²SCAN+rVV10", "program": "our DFT code", "energy_above_hull_meV_per_atom": 15, "magnetic_order": "none"}, "notes_on_the_results": {"notes": ["The band edges are HSE06's, by our DFT code, 2.0 eV apart. Aligned by the mean electrostatic potential, HSE06's valence-band top lies 0.28 eV below r²SCAN+rVV10's, and its conduction-band bottom 0.22 eV above r²SCAN+rVV10's, whose gap is 1.47 eV with the supercell's settings. Unless it is said below, a deep level stays put while those edges move, so its depth changes by that edge's shift.", "The defect's levels aren't settled, since at a charge of −1 the whole cell rearranged. Started from the same rearrangement, the perfect supercell gains nothing that matters in PBEsol, so the rearrangement is the defect's own, and reaches too far for this cell.", "The study goes on without counting those runs of the defect, so none of the numbers below is settled. That leaves no calculated state at a charge of −1, though one there may be stable. It may lie far lower, so any formation energy below may be far too high, and any charge beyond those that were calculated is a guess. As the Fermi level rises through the gap, the defect's charge goes from +1 to 0. (+1/0) is shallow: no deeper state of its electron was found, and a hydrogen-like model with a calculated band mass of 0.14 free-electron masses binds it by roughly 0.02 eV.", "At a charge of +1, it has 4 Se at 2.80 Å, where Cd had 4 Se at 2.64 Å.", "Formation energy, not settled: 0.94 eV with the Fermi level in mid-gap (−0.05 eV at the valence-band top and 1.90 eV at the conduction-band bottom), under the conditions of growth that favour the defect most, with chemical potentials, counted from the elements at 0 K, of −3.39 eV for Nd and 0.00 eV for Cd, in equilibrium with elemental Cd, solid CdSe from the Materials Project and solid Nd₂Se₃ (structure by analogy). Where the energy is below zero, the defect would form until it had moved the Fermi level. These energies put the crystal 15 meV per atom above its competing phases of other formulas, which is within the functional's error, so it is taken as level with them, which narrows the chemical potentials' range or fixes them.", "At a charge of −1 at least one starting structure didn't settle, or rearranged the whole cell, and is left out. The 4f electrons of Nd are held in the core, so any band edge, level or trapping that they would bring is left out. At a charge of −1 the extra electrons spread widely from each of the search's usual starting structures that settled in PBEsol, whose conduction band lies too low. So four distorted starting structures were relaxed again at a k-point where that band lies 0.74 eV higher. The lowest structure that kept those electrons localised is the best at that charge back at the usual k-point, but its distortion reaches too far for this cell. A DX centre isn't ruled out.", "These further numbers aren't settled. A state at a charge of −1 isn't counted, since the whole cell rearranged. If it is counted, then by r²SCAN+rVV10's own states, at +1 and −1, the uncounted state at a charge of −1 misses being stable by 0.78 eV."]}, "run_times": {"this_property": ["Our DFT code, r²SCAN single point, 2 runs (10 atoms): 8 s (32 k-points) and 23 s (160 k-points) on 4 vCPUs (AMD EPYC).", "Our DFT code, r²SCAN single point with band energies, 2 runs (10 atoms, 32 k-points): 9 s (bands at 3 k-points) and 19 s (bands at 42 k-points) on 4 vCPUs (AMD EPYC).", "Our DFT code, HSE06 single point (10 atoms, 45 k-points): 55 s on 16 vCPUs (AMD EPYC).", "Our DFT code, r²SCAN single point with band energies (10 atoms, 5×5×5 k-mesh, bands at 4 k-points): 18 s on 4 vCPUs (AMD EPYC).", "Our DFT code, r²SCAN DFPT Γ-point phonons, permittivity and Born charges with their ground state (10 atoms, 81 k-points, 192-point k-mesh for the density and further k-points of its own for the field's response): 1.8 min on 16 vCPUs (AMD EPYC).", "pydefect, finite-size charge corrections, 11 runs: 1 to 4 s each on 4 vCPUs (AMD EPYC), summing to 25 s.", "Its runs, timed or not, include those on the perfect crystal, and any on an element, but not those behind its hull of competing phases."]}}